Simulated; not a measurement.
{"formula": "La2Rh2In", "space_group": "Immm", "property": "relaxed structure and formation energy", "method": {"name": "r²SCAN", "program": "dft", "known_error": "On alloys and other crystals with few anions or none in our tests, it missed measured formation enthalpies by 0.05 eV per atom and volumes by 1.5% on average. Its competing phases and elements may have used any of our builds. Put on one zero, their energies agreed within 0.13 meV per atom in nine of ten, but about one magnetic run in fifty ended in another state."}, "notes": ["A learned potential took the relaxation's first steps, and DFT finished it. No distortion of lower symmetry was looked for, except any that an order of spins or orbitals brings, so the crystal may be unstable against one.", "The hull is built from a list of measured and predicted phases of these elements, in the same method. Most of those were relaxed by a learned potential and then loosely by DFT, which in a few left the potential's cell as it was.", "In our tests the cohesive energies of 22 transition metals missed by 0.4 eV per atom on average, and a compound carries its elements' errors in proportion.", "The states at the Fermi level are averaged over about 0.1 eV.", "The formation energy is relative to double hcp La, fcc Rh and tetragonal In."], "values": {"formation_energy_eV_per_atom": -0.77, "energy_above_hull_meV_per_atom": 49, "cohesive_energy_eV_per_atom": 5.0, "band_gap_eV": 0.0, "states_at_fermi_level_per_eV_per_atom": 0.69, "unenhanced_sommerfeld_coefficient_mJ_per_K2_per_mol_of_atoms": 1.63, "density_g_per_cm3": 8.45, "volume_Å3_per_atom": 23.53, "magnetic_order": "none", "dimensions_of_bonding": 3, "is_polar": false, "nearest_neighbours_Å": {"Rh–In": 2.77, "La–Rh": 3.0}, "neighbours": {"La": "6 Rh (2 at 3.00 and 4 at 3.20 Å), 4 In (2 at 3.42 and 2 at 3.48 Å) and 5 La (1 at 3.48 and 4 at 3.86 Å)", "Rh": "2 In at 2.77 Å, 2 Rh at 2.87 and 3.16 Å and 6 La (2 at 3.00 and 4 at 3.20 Å)", "In": "4 Rh at 2.77 Å and 8 La (4 at 3.42 and 4 at 3.48 Å) [distorted icosahedron]"}, "lowest_mixture_of_other_formulas": [{"formula": "LaRhIn", "space_group": "Pnma", "share_of_atoms": 0.6, "formation_energy_eV_per_atom": -0.824, "structure_is_by_analogy": true}, {"formula": "LaRh", "space_group": "P6_3/mmc", "share_of_atoms": 0.4, "formation_energy_eV_per_atom": -0.812, "structure_is_from": "Alexandria"}], "energy_above_that_mixture_meV_per_atom": 49}, "structure": {"cell": {"a": 4.55, "b": 6.033, "c": 8.572}, "sites": [["La", "4i", 0, 0, 0.2971], ["Rh", "4g", 0, 0.2619, 0], ["In", "2b", 0, 0.5, 0.5]], "relaxed_in": "r²SCAN", "before_relaxation": {"source": "a calculated one from the Alexandria database", "space_group": "Immm", "cell": {"a": 4.551, "b": 6.077, "c": 8.6}, "sites": [["La", "4i", 0, 0, 0.297], ["Rh", "4g", 0, 0.2654, 0], ["In", "2b", 0, 0.5, 0.5]]}}, "notes_on_the_results": {"notes": ["Another structure of this formula, one from the Materials Project in space group P4/mbm, lies 12 meV per atom below the crystal. That structure has a formation energy of −0.781 eV per atom and 23.4 Å³ per atom, and is listed with 10 atoms in its primitive cell. On its own mesh of k-points, that structure's gap is zero in r²SCAN. The Materials Project or the COD lists a sample in that space group.", "No lower state came from starting with parallel or opposed spins."]}, "run_times": {"relaxation_and_ground_state": ["The learned potential PET-MAD, first guess at the structure, which DFT may not use (5 atoms): 15 s on 4 vCPUs (AMD EPYC).", "r²SCAN single point, 9 runs: from 9 s (5 atoms, 75 k-points, spin-polarised) to 28 s (10 atoms, 128 k-points, spin-polarised, light settings) on 4 vCPUs (Intel Xeon), summing to 2.4 min.", "r²SCAN single point, 2 runs (10 atoms, 128 k-points, spin-polarised, light settings): 5 to 19 s each on 16 vCPUs (AMD EPYC).", "r²SCAN relaxation (5 atoms, 432 k-points, 7 steps): 29 s on 4 vCPUs (Intel Xeon).", "r²SCAN single point with band energies (5 atoms, 576 k-points, bands at 300 k-points): 8 s on 16 vCPUs (Intel Xeon).", "Together these used 21 vCPU-minutes."]}}